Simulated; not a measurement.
{"formula": "NiPt3", "space_group": "Cmmm", "property": "electric field gradients and quadrupole couplings", "method": {"name": "r²SCAN", "program": "our DFT code", "known_error": "These runs use our DFT code's usual PAW data, as the ground state did."}, "notes": ["The gradients are for atoms at rest. Vzz is the tensor's principal value of largest size. A coupling is the size of eQVzz/h, for the isotope's tabulated quadrupole moment Q (Stone, IAEA, INDC(NDS)-0833, 2021). A site's number counts its element's sites in the structure's order.", "Spin–orbit coupling is left out, which can move the gradients at and beside Pt. In our tests it moved some heavy elements' by next to nothing, and Bi's in Bi₂Se₃ by over half.", "The gradients are those of the magnetic state, whose order, uneven filling of the orbitals or slight distortion can give a site a gradient or an asymmetry that the structure's symmetry forbids. Where it makes a site's atoms differ, the largest is given. An NQR line leaves out the hyperfine field of that order, which would split it.", "The remaining notes are on the crystal's structure and ground state.", "r²SCAN can give a metal moments that are too large, or that the real one lacks, and can choose the wrong order."], "caution": "Some of these results are doubtful; see the notes after them.", "values": {"sites": {"Ni": {"Vzz_1e21_V_per_m2": -3.9, "asymmetry": 0.79, "isotope": "61Ni", "quadrupole_coupling_size_MHz": 15.3, "highest_NQR_line_MHz": 8.41}, "Pt1": {"Vzz_1e21_V_per_m2": 4.51, "asymmetry": 0.35, "Vzz_axis": "along a (towards a neighbouring Ni)"}, "Pt2": {"Vzz_1e21_V_per_m2": 3.61, "asymmetry": 1.0}}}, "structure": {"cell": {"a": 5.435, "b": 7.715, "c": 2.751}, "sites": [["Ni", "2a", 0, 0, 0], ["Pt", "2b", 0.5, 0, 0], ["Pt", "4f", 0.25, 0.25, 0.5]], "relaxed_in": "r²SCAN", "starting_structure": "a calculated one from the Alexandria database"}, "ground_state": {"method": "r²SCAN", "program": "our DFT code", "energy_above_hull_meV_per_atom": 10, "magnetic_order": "ferromagnetic"}, "notes_on_the_results": {"notes": ["By Löwdin's projections in our DFT code, Pt1's d orbitals hold 8.93 electrons, and dxy + dx²−y² − (dxz + dyz)/2 − dz² is −0.05, with z along the axis of Vzz; Pt2's d orbitals hold 9.00 electrons, and dxy + dx²−y² − (dxz + dyz)/2 − dz² is −0.10, with z along the axis of Vzz. These counts move charge from anions to cations, so they compare only between sites with like neighbours, and to about 0.03 electron. A positive imbalance makes Vzz more positive, but uneven p orbitals, which aren't counted, often outweigh it.", "The gradient at Pt1 and Pt2 is what is left of large parts that cancel.", "The gradient at Ni is less sure than the known error says. In our repeats of gradients over 0.3 × 10²¹ V/m² that passed our other checks, our DFT code's and VASP's sizes differed by over a quarter at 17 of 48 sites of Ni, against 4% of the sites of most other elements.", "At Ni, a coarser mesh of k-points may change the gradient by up to a quarter, or by 0.04 × 10²¹ V/m² where it is small.", "We haven't compared a gradient at Pt1 and Pt2 with measurement, so the known error doesn't cover it.", "Where the asymmetry is near 1, Vzz's sign and axis say little.", "The remaining notes are on the crystal's structure and ground state.", "Another structure of this formula, one built by analogy with a form of CoPt₃, in space group R-3m, lies 7 meV per atom below the crystal."]}, "run_times": {"this_property": ["Our DFT code, r²SCAN single point with electric field gradients, 3 runs (4 atoms, 17,640 k-points, spin-polarised): 82 s to 5.3 min each on 16 vCPUs (Intel Xeon), summing to 8.8 min.", "Our DFT code, r²SCAN search for the lowest filling of the orbitals with electric field gradients (4 atoms, 17,640 k-points, spin-polarised): 4.4 min on 16 vCPUs (Intel Xeon).", "Our DFT code, r²SCAN single point with electric field gradients on a coarser k-mesh as a check, 3 runs (4 atoms, 6,750 k-points, spin-polarised): 44 to 82 s each on 16 vCPUs (Intel Xeon), summing to 3.0 min.", "Our DFT code, r²SCAN search for the lowest filling of the orbitals with electric field gradients on a coarser k-mesh as a check (4 atoms, 6,750 k-points, spin-polarised): 96 s on 16 vCPUs (Intel Xeon).", "Our DFT code, r²SCAN single point (4 atoms, 3,456 k-points, spin-polarised): 38 s on 16 vCPUs (AMD EPYC).", "Together these used 4.9 vCPU-hours."]}}